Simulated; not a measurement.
{"title": "First ligand exchange, on hydroxylated β-Ga₂O₃(010), with 5.8 terminal OH and 5.8 bridging OH per nm²: MgCp₂ binds at O–H and loses Cp as CpH", "sort": "first ligand exchange", "process": "Steps of this sort occur in a precursor's half-cycle of atomic layer deposition. These molecules and this surface are one of many combinations that were calculated for comparison, and need not be a working process.", "equation": "O–H* + MgCp₂ → O–Mg(C₅H₅)* + CpH", "notation": "A star marks what is bound to the surface. Cp is cyclopentadienyl.", "surface": "hydroxylated β-Ga₂O₃(010), with 5.8 terminal OH and 5.8 bridging OH per nm²", "molecules": ["MgCp₂, bis(cyclopentadienyl)magnesium", "CpH, cyclopentadiene"], "series": [{"series": "on several surfaces: MgCp₂ binds at X–H and loses Cp as CpH", "what_changes": "the surface", "here": "hydroxylated β-Ga₂O₃(010), with 5.8 terminal OH and 5.8 bridging OH per nm²"}], "method": {"slab": "The slab was cut from the bulk crystal, with 6 planes, of which the lowest 2 are held. Water was split on it, at places that were sought with the learned potential PET-MAD and ranked in r²SCAN+rVV10. Its back has the same ending, which is held too. The cell has r²SCAN+rVV10's own lattice constants. For this record DFT relaxed all but the 64 held atoms of the slab's 168 (Ga₄₈H₃₂O₈₈), in a periodic cell of 11.59 by 12.21 Å at 104° (1.37 nm²) that is 27.5 Å high.", "dft": "Plane-wave PAW DFT in our DFT code, with a cutoff of 540 eV (around which the plane waves fade out), the Γ point alone, Gaussian smearing of 0.01 eV and a dipole correction. Each gas is one molecule in a box, at the same cutoff. Structures were converged on r²SCAN+rVV10's own forces, to 0.03 eV/Å unless a doubt says otherwise, by our optimiser, in which a learned potential only chooses the next point. Each energy is then a single point with a search for lower electronic states, magnetic ones included. The values in HSE06-D3(BJ), rev-vdW-DF2 and RPBE are such single points on r²SCAN+rVV10's structures, and not those methods' own minima or saddles. RPBE has no dispersion term, so can put a state that dispersion binds, as it does a large adsorbed molecule, far too high.", "search": "Paths were searched with the potential PET-MAD (PET-MAD-S 1.6, learned from r²SCAN without spin), with D3(BJ) added. From 32 choices of reacting atoms it relaxed 203 poses with the bonds half made, tried to climb from 32 of them to saddles, and drove the bonds from 20 other starts, and found 40 paths, repeats included. The choices were of these sorts: at an OH bonded to one Ga, with that group's own hydrogen; at an OH bonded to one Ga, with the proton of a neighbour, an OH bonded to one Ga; at an OH bonded to one Ga, with the proton of a neighbour, an OH bonded to two Ga; at an OH bonded to two Ga, with that group's own hydrogen, from a start that also touches an OH bonded to one Ga; at an OH bonded to one Ga, with that group's own hydrogen, from a start that also touches an OH bonded to two Ga. A second learned potential made 191 further searches for saddles and relaxed 200 poses of the adsorbed gas. 6 of the lowest paths were then tried in DFT. The record gives one that runs downhill from the gas if there is one, and otherwise the lowest, preferring those without side reactions. Each saddle has a negative curvature in DFT, and was followed down on both sides. A lower path, or another reaction altogether, may exist. Any barrier between the gas and the path's start wasn't searched for in DFT.", "zero_point_terms": "They are harmonic, from the vibrations of 17 atoms at and around the reacting bonds, with all the others held. Each is for r²SCAN+rVV10's own states, and needn't suit a method whose value is between others. None is given for a value whose free molecule isn't wholly among those atoms.", "warnings": "The optimiser's points go through the program's interface for dynamics, which can warn of a trajectory's energy whenever the search jumps to an unrelated structure. A real change of electronic state at a given structure shows against its single point, and is then listed as a doubt."}, "known_errors": ["This sort of step missed our check against measurements. Against 4 measured apparent activation energies, of silanes with silica's OH and of water with Al–CH₃, with zero-point terms added, r²SCAN+rVV10 was off by 0.27 eV on average (31% of their mean size), and too low in 2. On the same structures the error was 0.26 eV (30%) in HSE06-D3(BJ), 0.28 eV (33%) in rev-vdW-DF2, 0.48 eV (56%) in RPBE. Of 5 differences over 0.3 eV between those cases, r²SCAN+rVV10 had the right sign in 3, and was off by 0.45 eV (55%) on average. One reference was measured in supercritical CO₂, and one is our slope through two measured rates. No barrier of a metal precursor, or on a nitride, was checked. As a rough test of energies, one molecule's ligand exchanges in r²SCAN+rVV10 released this share of a whole cycle's measured heat, which includes the film's condensation: 72% for Al₂O₃.", "In 97 random steps of this kind, searched with one potential, a second search with twice the tries found a path more than 0.1 eV lower, or one with no barrier, in 16, where barriers averaged 0.9 eV. Three slower ones hadn't ended, and neither search can find a mechanism that wasn't among its routes.", "On our structures, mostly of non-metals, VASP's single points repeated 133 of r²SCAN+rVV10's barriers to 0.008 eV on average (1% of their mean size), and 159 reaction energies to 0.012 eV (1%). A finer k-mesh moved such values by under 0.01 eV on average (under 1%), and by 0.17 eV at most.", "Energies are electronic ones, extrapolated to no smearing, with no zero-point, thermal or entropy terms and no spin–orbit coupling. They hold for this slab and coverage, and the slab's size wasn't varied for this case."], "doubts": ["Some of these results are doubtful; see the notes after them."], "reacting_bonds": {"site_and_mechanism": "at an OH bonded to two Ga, with that group's own hydrogen, from a start that also touches an OH bonded to one Ga", "bonds_to_form": ["H147–C180", "Mg169–O135"], "bonds_to_break": ["O135–H147"], "pairs_that_the_search_drew_together": ["Mg169–O155"], "bonds_free_to_break_or_stay": ["Mg169–C180", "Mg169–C181", "Mg169–C182", "Mg169–C183", "Mg169–C184"]}, "outcome": "One saddle was found on the path. The path's largest rise is from the path's end to the products apart.", "values": [{"quantity": "barrier", "definition": "The energy of the saddle less that of the path's start.", "eV": {"r²SCAN+rVV10": 0.25, "HSE06-D3(BJ)": 0.34, "rev-vdW-DF2": 0.2, "RPBE": 0.26}, "agreement": "The slab's 3 methods with dispersion span 0.14 eV, or 56% of r²SCAN+rVV10's value.", "zero_point_term_to_add_eV": {"r²SCAN+rVV10": -0.12}}, {"quantity": "saddle's energy from the gas", "definition": "The energy of the saddle less that of the reactants apart. It's negative where the saddle lies below the gas's level.", "eV": {"r²SCAN+rVV10": -1.43, "HSE06-D3(BJ)": -1.45, "rev-vdW-DF2": -1.22, "RPBE": 0.61}, "agreement": "The slab's 3 methods with dispersion agree on the sign, and span 0.23 eV, or 16% of r²SCAN+rVV10's value. RPBE, without dispersion, has the opposite sign to r²SCAN+rVV10."}, {"quantity": "reverse barrier", "definition": "The energy of the saddle less that of the path's end.", "eV": {"r²SCAN+rVV10": 0.61, "HSE06-D3(BJ)": 0.69, "rev-vdW-DF2": 0.62, "RPBE": 0.81}, "agreement": "The slab's 3 methods with dispersion span 0.08 eV, or 13% of r²SCAN+rVV10's value.", "zero_point_term_to_add_eV": {"r²SCAN+rVV10": -0.14}}, {"quantity": "largest rise", "definition": "Each method's own largest rise from one state to a later one, between the reactants and the products, among the states that it calculated. In r²SCAN+rVV10 it's from the path's end to the products apart.", "eV": {"r²SCAN+rVV10": 0.75, "HSE06-D3(BJ)": 0.76, "rev-vdW-DF2": 0.59, "RPBE": 0.61}, "agreement": "The slab's 3 methods with dispersion span 0.17 eV, or 23% of r²SCAN+rVV10's value.", "zero_point_term_to_add_eV": {"r²SCAN+rVV10": -0.04}}, {"quantity": "adsorption energy", "definition": "The energy of the path's start less that of the reactants apart. It's negative where the gas binds, before it reacts. In that state a ligand has slipped on its centre (Mg169–C170, Mg169–C171, Mg169–C172, Mg169–C180, Mg169–C182, Mg169–C183 and Mg169–C184 parted). Only places near the reacting sites were searched.", "eV": {"r²SCAN+rVV10": -1.68, "HSE06-D3(BJ)": -1.78, "rev-vdW-DF2": -1.42, "RPBE": 0.35}, "agreement": "The slab's 3 methods with dispersion agree on the sign, and span 0.36 eV, or 21% of r²SCAN+rVV10's value. RPBE, without dispersion, has the opposite sign to r²SCAN+rVV10."}, {"quantity": "reaction energy", "definition": "The energy of the products apart less that of the reactants apart. It's negative where the step releases energy. The surface after was relaxed from this path's end, and may not be in its lowest form.", "eV": {"r²SCAN+rVV10": -1.29, "HSE06-D3(BJ)": -1.38, "rev-vdW-DF2": -1.24, "RPBE": -0.57}, "agreement": "The slab's 3 methods with dispersion agree on the sign, and span 0.14 eV, or 11% of r²SCAN+rVV10's value. RPBE, without dispersion, has the same sign as r²SCAN+rVV10."}, {"quantity": "reaction energy to the lowest product found", "definition": "The same equation's energy, to the lowest product of a separate search over sites and conformers, which a learned potential proposed and DFT relaxed. No path to that product was calculated. This case's series take this value. Its route or site, before it relaxed: at an OH bonded to two Ga, with that group's own hydrogen, from a start that also touches an OH bonded to one Ga. In it O135 is bonded to Ga109, Ga127 and Mg169; O155 is bonded to H161, Ga127 and Mg169; Mg169 is bonded to O135, O153, O155, C182, C183, C181, C180 and C184.", "eV": {"r²SCAN+rVV10": -1.88, "HSE06-D3(BJ)": -1.96, "rev-vdW-DF2": -1.8, "RPBE": -1.26}, "agreement": "The slab's 3 methods with dispersion agree on the sign, and span 0.16 eV, or 9% of r²SCAN+rVV10's value. RPBE, without dispersion, has the same sign as r²SCAN+rVV10."}, {"quantity": "reaction energy before anything leaves", "definition": "The energy of the path's end less that of the reactants apart.", "eV": {"r²SCAN+rVV10": -2.04, "HSE06-D3(BJ)": -2.14, "rev-vdW-DF2": -1.84, "RPBE": -0.19}, "agreement": "The slab's 3 methods with dispersion agree on the sign, and span 0.30 eV, or 15% of r²SCAN+rVV10's value. RPBE, without dispersion, has the same sign as r²SCAN+rVV10."}, {"quantity": "desorption energy of what leaves", "definition": "The energy of the products apart less that of the path's end. It includes the surface's relaxation afterwards, and no barrier to it was searched for.", "eV": {"r²SCAN+rVV10": 0.75, "HSE06-D3(BJ)": 0.76, "rev-vdW-DF2": 0.59, "RPBE": -0.38}, "agreement": "The slab's 3 methods with dispersion agree on the sign, and span 0.17 eV, or 23% of r²SCAN+rVV10's value. RPBE, without dispersion, has the opposite sign to r²SCAN+rVV10.", "zero_point_term_to_add_eV": {"r²SCAN+rVV10": -0.04}}], "rate_constants": {"about": "log₁₀ of rates in s⁻¹ over one saddle at one site, by harmonic transition-state theory. Each takes its method's energies, and r²SCAN+rVV10's quantum vibrations of the atoms that the zero-point terms cover, with those under 50 cm⁻¹ raised to that. The spread is that of the methods with dispersion. It isn't the whole error, since tunnelling, other paths, anharmonic motion and the other atoms' entropy are left out. None is given where a barrier is too low for the theory, or from a molecule that the method binds by under 3kT. They haven't been checked against measurements, and aren't rates of growth or etching.", "tables": [{"of": "From the path's start over the saddle. The molecule can desorb instead, so this doesn't rank gases by how readily they react. The products lie above this saddle, so the whole step can be far slower.", "rates": [{"celsius": 100, "log10_per_second": {"r²SCAN+rVV10": 10.7, "HSE06-D3(BJ)": 9.5, "rev-vdW-DF2": 11.4, "RPBE": null}, "spread_in_decades": 1.9}, {"celsius": 200, "log10_per_second": {"r²SCAN+rVV10": 11.1, "HSE06-D3(BJ)": 10.2, "rev-vdW-DF2": 11.6, "RPBE": null}, "spread_in_decades": 1.4}, {"celsius": 300, "log10_per_second": {"r²SCAN+rVV10": 11.3, "HSE06-D3(BJ)": 10.6, "rev-vdW-DF2": 11.8, "RPBE": null}, "spread_in_decades": 1.2}, {"celsius": 400, "log10_per_second": {"r²SCAN+rVV10": 11.5, "HSE06-D3(BJ)": 10.9, "rev-vdW-DF2": 11.9, "RPBE": null}, "spread_in_decades": 1.0}]}, {"of": "Backwards from the path's end over the saddle. The molecule can desorb instead, so this doesn't rank gases by how readily they react.", "rates": [{"celsius": 100, "log10_per_second": {"r²SCAN+rVV10": 5.7, "HSE06-D3(BJ)": 4.5, "rev-vdW-DF2": 5.6, "RPBE": null}, "spread_in_decades": 1.2}, {"celsius": 200, "log10_per_second": {"r²SCAN+rVV10": 7.0, "HSE06-D3(BJ)": 6.1, "rev-vdW-DF2": 7.0, "RPBE": null}, "spread_in_decades": 0.9}, {"celsius": 300, "log10_per_second": {"r²SCAN+rVV10": 7.9, "HSE06-D3(BJ)": 7.2, "rev-vdW-DF2": 7.9, "RPBE": null}, "spread_in_decades": 0.7}, {"celsius": 400, "log10_per_second": {"r²SCAN+rVV10": 8.6, "HSE06-D3(BJ)": 7.9, "rev-vdW-DF2": 8.5, "RPBE": null}, "spread_in_decades": 0.7}]}]}, "states": {"about": "All of these are r²SCAN+rVV10's, unless a key names another method. An atom's number is its place in the cell, and a bonded neighbour is any atom within about 1.3 times the sum of the covalent radii, which at a saddle can be a mere contact. Energies count from the surface before the step, with any arriving gas far away. An imaginary wavenumber is from DFT's curvature along a direction that the optimiser's model gave, so its size is a lower limit. Stiff vibrations are the harmonic ones above 1300 cm⁻¹, of the atoms around the reacting bonds alone. A slab's gap and edges are those of the whole thin slab at its k-points, surface states and underside included, so they aren't the material's own. Where a molecule has no bound empty level, its LUMO is a state of its box. The dipole is the whole cell's, and is positive where its positive end is on top.", "in_order": [{"state": "the surface before the step", "is": "a minimum", "lengths_Å": {"O135–H147": 0.99}, "stiff_vibrations_per_cm": [3323, 3830], "bonded_neighbours_Å": {"O135": "H147 0.99, Ga109 1.85, Ga127 1.94", "H147": "O135 0.99", "O155": "H161 0.96, Ga127 1.86"}, "bader_charges_e": {"O135": -1.29, "H147": 0.64, "O155": -1.25}, "gap_eV": {"r²SCAN+rVV10": 3.46, "HSE06-D3(BJ)": 4.69}, "band_edges_from_the_vacuum_eV": {"r²SCAN+rVV10": {"highest_filled": -6.92, "lowest_empty": -3.46}, "HSE06-D3(BJ)": {"highest_filled": -7.78, "lowest_empty": -3.09}}, "dipole_e_Å": -0.04}, {"state": "the arriving gas", "is": "a molecule of MgC₁₀H₁₀", "lengths_Å": {"Mg169–C180": 2.32, "Mg169–C181": 2.32, "Mg169–C182": 2.32, "Mg169–C183": 2.32, "Mg169–C184": 2.32}, "bonded_neighbours_Å": {"Mg169": "10 C at 2.32 to 2.32", "C180": "H185 1.08, C184 1.42, C181 1.42, Mg169 2.32", "C181": "H186 1.08, C182 1.42, C180 1.42, Mg169 2.32", "C182": "H187 1.08, C181 1.42, C183 1.42, Mg169 2.32", "C183": "H188 1.08, C184 1.42, C182 1.42, Mg169 2.32", "C184": "H189 1.08, C180 1.42, C183 1.42, Mg169 2.32"}, "bader_charges_e": {"Mg169": 1.71, "C180": -0.2, "C181": -0.2, "C182": -0.2, "C183": -0.2, "C184": -0.2}, "homo_lumo_gap_eV": {"r²SCAN+rVV10": 5.27, "HSE06-D3(BJ)": 5.42}}, {"state": "the path's start", "is": "a minimum", "energy_eV": -1.68, "lengths_Å": {"H147–C180": 2.13, "Mg169–O135": 2.82, "O135–H147": 0.99, "Mg169–O155": 1.97, "Mg169–C180": 3.06, "Mg169–C181": 2.37, "Mg169–C182": 2.86, "Mg169–C183": 3.64, "Mg169–C184": 3.75}, "bonded_neighbours_Å": {"O135": "H147 0.99, Ga109 1.86, Ga127 1.99", "H147": "O135 0.99", "O155": "H161 0.97, Ga127 1.84, Mg169 1.97", "Mg169": "O155 1.97, O153 1.98, C174 2.27, C181 2.37", "C180": "H185 1.08, C184 1.41, C181 1.42", "C181": "H186 1.08, C182 1.42, C180 1.42, Mg169 2.37", "C182": "H187 1.08, C183 1.40, C181 1.42", "C183": "H188 1.08, C182 1.40, C184 1.42", "C184": "H189 1.08, C180 1.41, C183 1.42"}, "bader_charges_e": {"O135": -1.3, "H147": 0.6, "O155": -1.35, "Mg169": 1.74, "C180": -0.15, "C181": -0.27, "C182": -0.1, "C183": -0.11, "C184": -0.16, "sum over the atoms from the gas": 0.2}, "gap_eV": {"r²SCAN+rVV10": 1.15, "HSE06-D3(BJ)": 1.86}, "dipole_e_Å": -0.74, "other_bonds_since_the_reactants": "O153–Mg169 formed, and Mg169–C170, Mg169–C171 and Mg169–C172 parted"}, {"state": "the saddle", "is": "a saddle", "energy_eV": -1.43, "lengths_Å": {"H147–C180": 1.43, "Mg169–O135": 2.79, "O135–H147": 1.24, "Mg169–O155": 1.96, "Mg169–C180": 3.22, "Mg169–C181": 2.58, "Mg169–C182": 3.08, "Mg169–C183": 3.91, "Mg169–C184": 4.0}, "angles_deg": {"O135–H147–C180": 174, "Mg169–C180–H147": 57, "H147–O135–Mg169": 74, "C180–Mg169–O135": 52, "C181–Mg169–O135": 78, "C182–Mg169–O135": 92, "C183–Mg169–O135": 76, "C184–Mg169–O135": 57}, "imaginary_wavenumber_per_cm": 1088, "bonded_neighbours_Å": {"O135": "H147 1.24, Ga109 1.83, Ga127 1.93", "H147": "O135 1.24", "O155": "H161 0.97, Ga127 1.86, Mg169 1.96", "Mg169": "O155 1.96, O153 1.99, O137 2.25, C174 2.28, C181 2.58, C170 2.58", "C180": "H185 1.09, C184 1.45, C181 1.45", "C181": "H186 1.08, C182 1.38, C180 1.45, Mg169 2.58", "C182": "H187 1.08, C181 1.38, C183 1.43", "C183": "H188 1.08, C184 1.38, C182 1.43", "C184": "H189 1.09, C183 1.38, C180 1.45"}, "bader_charges_e": {"O135": -1.28, "H147": 0.45, "O155": -1.35, "Mg169": 1.75, "C180": -0.2, "C181": -0.19, "C182": -0.07, "C183": -0.09, "C184": -0.13}, "gap_eV": {"r²SCAN+rVV10": 1.28, "HSE06-D3(BJ)": 2.01}, "dipole_e_Å": -0.56, "other_bonds_since_the_reactants": "O137–Mg169 and O153–Mg169 formed, and Mg169–C171, Mg169–C172 and Mg169–C173 parted"}, {"state": "the path's end", "is": "a minimum", "energy_eV": -2.04, "lengths_Å": {"H147–C180": 1.1, "Mg169–O135": 2.17, "O135–H147": 2.41, "Mg169–O155": 1.95, "Mg169–C180": 3.51, "Mg169–C181": 2.88, "Mg169–C182": 3.34, "Mg169–C183": 4.14, "Mg169–C184": 4.23}, "bonded_neighbours_Å": {"O135": "Ga109 1.81, Ga127 1.90, Mg169 2.17", "H147": "C180 1.10", "O155": "H161 0.97, Ga127 1.86, Mg169 1.95", "Mg169": "O155 1.95, O153 1.99, O135 2.17, O137 2.19, C174 2.40", "C180": "H185 1.10, H147 1.10, C181 1.49, C184 1.50", "C181": "H186 1.08, C182 1.35, C180 1.49", "C182": "H187 1.08, C181 1.35, C183 1.46", "C183": "H188 1.08, C184 1.35, C182 1.46", "C184": "H189 1.08, C183 1.35, C180 1.50"}, "bader_charges_e": {"O135": -1.36, "H147": 0.08, "O155": -1.36, "Mg169": 1.75, "C180": -0.02, "C181": -0.12, "C182": -0.04, "C183": -0.05, "C184": -0.09}, "gap_eV": {"r²SCAN+rVV10": 1.15, "HSE06-D3(BJ)": 1.89}, "dipole_e_Å": -0.32, "other_bonds_since_the_reactants": "O137–Mg169 and O153–Mg169 formed, and Mg169–C170, Mg169–C171, Mg169–C172 and Mg169–C173 parted"}, {"state": "the surface after the step", "is": "a minimum", "lengths_Å": {"Mg169–O135": 2.17, "Mg169–O155": 1.94}, "stiff_vibrations_per_cm": [3719], "bonded_neighbours_Å": {"O135": "Ga109 1.80, Ga127 1.89, Mg169 2.17", "O155": "H161 0.97, Ga127 1.86, Mg169 1.94", "Mg169": "O155 1.94, O153 1.99, O137 2.14, O135 2.17, C174 2.37, C170 2.56"}, "bader_charges_e": {"O135": -1.36, "O155": -1.36, "Mg169": 1.75}, "gap_eV": {"r²SCAN+rVV10": 1.11, "HSE06-D3(BJ)": 1.85}, "band_edges_from_the_vacuum_eV": {"r²SCAN+rVV10": {"highest_filled": -5.1, "lowest_empty": -3.99}, "HSE06-D3(BJ)": {"highest_filled": -5.5, "lowest_empty": -3.65}}, "dipole_e_Å": -0.46, "other_bonds_since_the_reactants": "O137–Mg169 and O153–Mg169 formed, and Mg169–C171, Mg169–C172 and Mg169–C173 parted"}, {"state": "the leaving gas", "is": "a molecule of C₅H₆", "lengths_Å": {"H147–C180": 1.1}, "bonded_neighbours_Å": {"H147": "C180 1.10", "C180": "H185 1.10, H147 1.10, C184 1.50, C181 1.50", "C181": "H186 1.08, C182 1.35, C180 1.50", "C182": "H187 1.08, C181 1.35, C183 1.46", "C183": "H188 1.08, C184 1.35, C182 1.46", "C184": "H189 1.08, C183 1.35, C180 1.50"}, "bader_charges_e": {"H147": 0.03, "C180": 0.02, "C181": -0.05, "C182": -0.04, "C183": -0.04, "C184": -0.05}, "homo_lumo_gap_eV": {"r²SCAN+rVV10": 4.15, "HSE06-D3(BJ)": 5.0}}]}, "structures": {"about": "Positions in Å of the reacting groups and the atoms that hold them, with the vacuum along +z. The slab is periodic in its plane, so two bonded atoms may be printed a cell apart. The minima and saddles are r²SCAN+rVV10's.", "the path's start": "Ga109 5.85 4.87 14.13; Ga127 5.59 7.90 15.53; O135 5.80 5.92 15.67; O137 2.81 5.97 15.68; H147 6.36 5.60 16.41; O153 3.66 4.22 17.26; O155 4.90 7.71 17.23; H161 4.59 8.48 17.73; Mg169 4.12 6.03 17.92; C170 1.56 7.03 18.53; C171 1.64 8.41 18.30; C172 2.71 8.93 19.06; C173 3.28 7.88 19.79; C174 2.58 6.68 19.46; H175 0.76 6.37 18.21; H176 0.92 9.02 17.75; H177 3.00 9.97 19.13; H178 4.08 7.96 20.51; H179 2.64 5.75 20.01; C180 7.00 5.08 18.37; C181 5.94 5.35 19.28; C182 5.35 4.12 19.65; C183 6.01 3.09 18.94; C184 7.04 3.69 18.17; H185 7.73 5.81 18.05; H186 5.79 6.30 19.79; H187 4.55 3.97 20.36; H188 5.81 2.03 19.02; H189 7.79 3.12 17.64", "the saddle": "Ga109 5.85 4.93 14.22; Ga127 5.59 7.85 15.55; O135 5.77 5.95 15.75; O137 2.76 6.00 15.70; H147 6.27 5.54 16.80; O153 3.50 4.23 17.28; O155 4.76 7.79 17.21; H161 4.53 8.57 17.72; Mg169 3.79 6.16 17.70; C170 1.52 7.03 18.56; C171 1.59 8.42 18.32; C172 2.63 8.96 19.12; C173 3.20 7.91 19.85; C174 2.52 6.71 19.52; H175 0.73 6.37 18.23; H176 0.88 9.01 17.75; H177 2.91 10.00 19.18; H178 4.00 8.01 20.58; H179 2.61 5.76 20.04; C180 6.83 5.20 18.07; C181 5.85 5.51 19.09; C182 5.36 4.32 19.61; C183 6.03 3.23 18.98; C184 6.96 3.75 18.10; H185 7.69 5.85 17.93; H186 5.63 6.50 19.45; H187 4.59 4.23 20.37; H188 5.86 2.18 19.19; H189 7.68 3.15 17.56", "the path's end": "Ga109 5.83 4.97 14.26; Ga127 5.63 7.86 15.53; O135 5.63 5.97 15.75; O137 2.81 5.96 15.68; H147 7.16 5.18 17.44; O153 3.65 4.15 17.23; O155 5.03 7.82 17.29; H161 4.65 8.55 17.80; Mg169 4.20 6.06 17.38; C170 1.75 7.02 18.41; C171 1.74 8.43 18.32; C172 2.79 8.92 19.13; C173 3.44 7.83 19.72; C174 2.82 6.64 19.25; H175 0.97 6.36 18.04; H176 0.97 9.04 17.86; H177 3.02 9.96 19.31; H178 4.27 7.88 20.41; H179 2.95 5.65 19.67; C180 7.28 4.79 18.46; C181 6.15 5.24 19.33; C182 5.50 4.14 19.79; C183 6.14 2.94 19.28; C184 7.20 3.30 18.51; H185 8.24 5.19 18.82; H186 5.94 6.27 19.56; H187 4.64 4.15 20.45; H188 5.82 1.93 19.49; H189 7.87 2.61 18.01"}, "notes_on_the_results": {"doubts": ["The path starts where Mg169–C171, Mg169–C172, Mg169–C180, Mg169–C183 and Mg169–C184 parted already. No path up to there was converged, so a higher saddle may come first.", "This path's product lies 0.6 eV above the lowest that was found in r²SCAN+rVV10, so the rise to it is this path's alone, and the step's may be far lower."]}, "run_times": ["search for the step's paths with the learned potential PET-MAD and D3(BJ) (189 atoms): 8,325 s on 16 vCPUs (AMD EPYC).", "first guesses at the step's saddles with the learned potential PET-MAD and D3(BJ) (189 atoms): 904 s on 16 vCPUs (AMD EPYC).", "searches for saddles and their ends with a learned potential, and not DFT, 3 runs (189 atoms): 32 to 564 s each on one shared H100.", "turning groups about their bonds, with no energies: 7 s on 4 vCPUs (AMD EPYC).", "relaxations with a learned potential, and not DFT, 2 runs (178 to 189 atoms): 55 to 59 s each on one shared H100.", "checks of the proposed structures with the learned potential PET-MAD and D3(BJ), 2 runs (189 atoms): 131 to 800 s each on 8 vCPUs (Intel Xeon).", "r²SCAN+rVV10 relaxation in our DFT code, with the learned potential PET-MAD choosing the steps, 10 runs (168 to 189 atoms): 39 to 515 s each on 16 vCPUs (AMD EPYC, Intel Xeon).", "r²SCAN+rVV10 single point in our DFT code, with a search for lower electronic states, 13 runs (168 to 189 atoms): 55 to 500 s each on 16 vCPUs (AMD EPYC, Intel Xeon).", "r²SCAN+rVV10 relaxation of a molecule in our DFT code, with the learned potential PET-MAD choosing the steps, 3 runs (11 to 21 atoms): 18 to 152 s each on 8 vCPUs (AMD EPYC, Intel Xeon).", "r²SCAN+rVV10 single point of a molecule in our DFT code, with a search for lower electronic states, 3 runs (11 to 21 atoms): 28 to 79 s each on 8 vCPUs (AMD EPYC, Intel Xeon).", "r²SCAN+rVV10 search for saddles and their ends in our DFT code, with the learned potential PET-MAD choosing the steps, 3 runs (189 atoms): 1,288 to 5,285 s each on 16 vCPUs (AMD EPYC, Intel Xeon).", "search for the lowest product with the learned potential PET-MAD and D3(BJ) (189 atoms): 845 s on 16 vCPUs (AMD EPYC).", "rev-vdW-DF2 single point in our DFT code, with a search for lower electronic states, 2 runs (168 to 178 atoms): 60 to 77 s each on 16 vCPUs (AMD EPYC, Intel Xeon).", "RPBE single point in our DFT code, with a search for lower electronic states, 2 runs (168 to 178 atoms): 49 to 73 s each on 16 vCPUs (Intel Xeon).", "HSE06-D3(BJ) single point in our DFT code, with a search for lower electronic states (178 atoms): 22 s on one H100.", "ωB97M-V single point in our DFT code, with a search for lower electronic states (178 atoms): 38 s on one H100.", "rev-vdW-DF2 single point of a molecule in our DFT code, with a search for lower electronic states, 2 runs (11 to 21 atoms): 24 to 25 s each on 8 vCPUs (AMD EPYC, AMD EPYC 9755).", "RPBE single point of a molecule in our DFT code, with a search for lower electronic states, 2 runs (11 to 21 atoms): 11 to 14 s each on 8 vCPUs (AMD EPYC, AMD EPYC 9755).", "HSE06-D3(BJ) single point of a molecule in our DFT code, with a search for lower electronic states (21 atoms): 9 s on one H200.", "HSE06-D3(BJ) single point of a molecule in our DFT code, with a search for lower electronic states (11 atoms): 30 s on 8 vCPUs (AMD EPYC 9755).", "HSE06-D3(BJ) single point in our DFT code, with a search for lower electronic states (168 atoms): 18 s on one H200.", "rev-vdW-DF2 single points on 4 structures in our DFT code, with a search for lower electronic states (189 atoms): 425 s on 16 vCPUs (AMD EPYC).", "RPBE single points on 4 structures in our DFT code, with a search for lower electronic states (189 atoms): 356 s on 16 vCPUs (Intel Xeon).", "HSE06-D3(BJ) single points on 4 structures in our DFT code, with a search for lower electronic states (189 atoms): 79 s on one H100.", "r²SCAN+rVV10 force constants by finite differences in our DFT code, 5 runs (168 to 189 atoms): 323 to 1,437 s each on 16 vCPUs (AMD EPYC).", "r²SCAN+rVV10 force constants by finite differences in our DFT code, 2 runs (11 to 21 atoms): 312 to 346 s each on 8 vCPUs (AMD EPYC, AMD EPYC 9755)."]}